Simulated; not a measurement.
{"material": "amorphous SiO₂/largely crystalline HfO₂ with an oxide layer of 50% Ce and 50% Nb", "family": "dipole layers between amorphous silica and largely crystalline hafnia", "design": {"dopant": "Nb", "codopant": "Ce", "share": 50}, "added_cations_1e14_per_cm2": {"Ce": 3.63, "Nb": 3.63}, "method": "Learned potentials made this structure. NEP89 quenched the two films, and PET-MAD relaxed them, and then, with every mass set to 25 u, melted the middle of the stack at 5000 K, held it at 3200 K for 4.5 ps, cooled it to 1400 K in 9 ps and then to 100 K, and relaxed it. r²SCAN at 500 eV (PAW, Γ point, dipole correction) then relaxed it for up to 12 steps, towards 0.12 eV/Å. Atoms tagged 0 stayed where the potentials put them, and those tagged 2 moved as one body. The undoped stacks' and crystalline oxides' values were calculated beforehand in the DFT code, with the same PAW files. A threshold shift is the vacuum step of a blank, which is the same stack with a layer of HfO₂, less this stack's.", "check_against_measurements": "This method missed its check: for six elements, differences between mean shifts were 0.32 V off, where 0.25 was allowed and predicting no change gives 0.44. That supports a large change's direction, and not its size. The other quantities are unchecked. No measured shift was compared for Ce. No measured shift was compared for Nb.", "limits": "There is no silicon channel, gate metal or fixed charge, and the layer was put at the interface by hand. The potentials have no explicit long-range electrostatics. PET-MAD's energies favour large dipoles more than r²SCAN's do, so it probably exaggerates differences between layers. The slab's free faces can set its gap. The melt's height is fixed by an assumed volume for each oxide, which the added thickness mostly repeats.", "note": "This is one small glass. Its step scatters from glass to glass by 0.6 to 1.2 V, depending on the layer, so only the mean of many is a prediction. A state's shares are as the DFT code divides it among the atoms, and another division would give other shares.", "zero_of_the_shifts": "The blank only adds HfO₂ to HfO₂, which should shift nothing, yet its vacuum step lies 0.26 ± 0.05 V from that of the stack with no layer, for an unknown cause. So the zero of these shifts is unsure by about that much, and those from the blank were mostly more negative than the measured ones.", "threshold_shift_of_all_cells_V": {"mean": -0.477, "standard_error": 0.052, "cells": 123, "mean_from_the_stack_with_no_layer": -0.204}, "r2SCAN": {"vacuum_step_hafnia_less_silica_eV": -0.385, "slab_gap_eV": 0.895, "highest_filled_state_shares": {"O": 0.93, "Si": 0.0, "Hf": 0.05, "Ce": 0.02, "Nb": 0.0}, "lowest_empty_state_shares": {"O": 0.04, "Si": 0.0, "Hf": 0.0, "Ce": 0.96, "Nb": 0.0}, "threshold_shift_V": -1.31, "largest_force_left_eV_per_angstrom": 0.2, "dopants": {"Ce": {"effective_coordination_number": 4.07, "oxygen_bond_angstrom": 2.169, "share_of_its_oxygens_on_Si": 0.12, "share_of_its_oxygens_on_Hf": 0.65}, "Nb": {"effective_coordination_number": 4.67, "oxygen_bond_angstrom": 1.913, "share_of_its_oxygens_on_Si": 0.59, "share_of_its_oxygens_on_Hf": 0.18}}, "Si_O_Si_bridges": 41, "oxygens_on_one_Si": 14, "O_O_bonds": 0}, "structure_from_the_learned_potentials": {"cell_angstrom": [10.5, 10.5, 30.0], "elements": "O O O O O Si Si O O O O O O O Si O O Si O O O Si Si Si Si O O Si O O O Si O Si O O O O O O O Si O O O Si O Si O O Si Si O O Si O Si O O Si Si O O O Si O Si O O Si O Si O O O O Hf Hf O Hf Hf O O O O O O O O Hf O O Hf Hf O Hf O Hf Hf O O O Hf O Hf Hf O Hf O Hf O O O O Hf O Hf Hf O Hf O Hf O Hf O O O O O O O O O O O O O O O Hf Hf Hf O O Ce O O O Ce O O O Nb O O O O Nb O O O Nb Ce O O O O O Ce Nb", "tags": "00010000110000011110000101110100111110010010011010111110110100111001111021121221221111122221212221111121122211212212122211121112221211222121211211111111111111111111111111", "positions_angstrom": [[8.595, 2.858, 5.368], [7.49, 2.323, 7.678], [4.572, 2.184, 7.962], [2.231, 8.024, 18.817], [8.938, 7.068, 8.619], [7.246, 3.088, 6.269], [4.482, 1.883, 6.373], [7.182, 4.684, 6.551], [5.122, 2.234, 10.451], [2.616, 2.214, 9.913], [0.291, 10.341, 8.032], [3.583, 8.041, 5.916], [9.866, 8.601, 6.326], [5.073, 6.066, 6.48], [10.054, 2.414, 5.97], [0.349, 7.126, 11.868], [0.502, 7.441, 14.461], [4.013, 2.859, 9.375], [0.547, 2.151, 11.362], [5.875, 2.416, 5.689], [7.478, 7.368, 6.518], [3.532, 6.531, 6.52], [8.811, 2.454, 8.6], [3.624, 7.547, 12.015], [6.568, 6.095, 7.055], [8.726, 3.455, 9.883], [3.008, 7.826, 10.499], [3.252, 4.639, 13.185], [2.935, 6.519, 8.041], [3.732, 4.494, 9.543], [10.207, 0.818, 5.632], [3.209, 9.513, 6.504], [2.506, 8.231, 12.979], [9.267, 10.043, 12.105], [8.958, 1.151, 12.27], [2.5, 3.888, 11.982], [8.981, 1.133, 9.464], [2.65, 5.409, 5.706], [6.499, 6.269, 8.676], [3.847, 10.354, 10.412], [4.184, 0.282, 6.128], [2.167, 3.931, 6.247], [1.048, 5.62, 9.856], [8.343, 9.506, 8.145], [10.048, 2.59, 7.58], [7.816, 6.619, 9.664], [5.627, 0.789, 14.964], [9.527, 10.202, 9.042], [8.839, 5.817, 10.635], [0.786, 3.398, 5.544], [6.168, 6.627, 15.968], [2.132, 2.387, 11.453], [9.646, 9.572, 10.55], [5.22, 8.422, 9.349], [0.878, 8.131, 13.037], [2.064, 4.099, 7.882], [3.714, 8.975, 9.549], [2.849, 1.437, 12.524], [1.741, 9.798, 5.908], [10.419, 5.81, 11.047], [8.673, 8.107, 7.35], [3.147, 9.31, 8.106], [0.107, 9.552, 12.926], [5.095, 8.289, 11.996], [6.065, 8.693, 10.707], [3.262, 2.797, 5.843], [2.335, 5.307, 8.952], [7.324, 7.734, 10.701], [6.427, 10.28, 10.631], [5.121, 0.7, 11.015], [7.975, 9.402, 12.858], [0.245, 10.005, 6.442], [3.9, 2.741, 24.565], [0.491, 2.533, 16.899], [3.09, 2.542, 17.139], [1.459, 2.74, 24.626], [5.815, 9.745, 19.141], [2.608, 4.49, 24.2], [9.108, 7.989, 22.612], [3.226, 0.958, 20.616], [0.02, 6.239, 23.102], [9.149, 9.744, 24.562], [8.089, 2.747, 15.756], [9.447, 0.899, 18.454], [10.244, 3.928, 14.698], [9.981, 7.526, 18.654], [8.187, 9.809, 15.786], [9.148, 2.744, 24.564], [6.707, 2.742, 24.619], [2.607, 0.989, 24.199], [6.388, 0.992, 22.801], [6.21, 7.884, 14.944], [7.854, 4.491, 24.193], [1.605, 2.993, 18.527], [1.459, 9.738, 24.625], [0.022, 2.741, 23.096], [9.111, 0.998, 22.608], [9.026, 1.088, 20.359], [6.134, 2.536, 19.273], [7.962, 3.133, 19.829], [0.325, 9.622, 16.55], [5.386, 4.63, 18.997], [2.608, 7.988, 24.202], [9.089, 6.004, 15.337], [9.312, 4.463, 20.473], [5.27, 6.242, 23.092], [6.384, 4.492, 22.802], [7.855, 7.99, 24.194], [4.678, 6.242, 16.484], [6.778, 9.692, 14.436], [3.86, 0.992, 22.614], [2.753, 4.769, 18.534], [6.708, 6.242, 24.617], [3.901, 9.744, 24.571], [9.094, 7.899, 20.435], [3.859, 7.996, 22.615], [3.38, 8.094, 20.518], [7.857, 0.992, 24.191], [1.136, 0.99, 22.81], [0.023, 9.739, 23.095], [10.412, 6.309, 20.922], [3.806, 4.602, 20.458], [10.229, 2.641, 20.989], [5.27, 2.741, 23.093], [1.919, 0.959, 18.9], [4.898, 9.776, 17.292], [7.093, 0.738, 19.779], [1.134, 4.492, 22.814], [1.461, 6.239, 24.632], [3.904, 6.242, 24.568], [9.803, 9.76, 20.868], [6.709, 9.742, 24.62], [5.119, 6.212, 20.998], [2.52, 6.202, 20.667], [9.105, 4.497, 22.609], [3.857, 4.495, 22.612], [9.149, 6.241, 24.573], [4.914, 9.727, 20.949], [1.136, 7.986, 22.813], [1.251, 6.332, 19.012], [5.27, 9.742, 23.096], [6.297, 6.518, 19.247], [5.066, 2.855, 20.967], [6.386, 7.992, 22.803], [9.662, 1.142, 16.449], [0.157, 4.45, 19.01], [4.162, 3.496, 14.015], [5.859, 2.764, 17.32], [4.437, 4.13, 16.768], [3.871, 5.996, 12.483], [7.095, 6.867, 17.296], [2.343, 9.743, 20.946], [9.33, 2.938, 11.634], [4.866, 7.913, 19.105], [2.532, 2.927, 20.436], [8.094, 3.66, 12.947], [7.949, 6.014, 20.26], [8.26, 4.224, 14.771], [2.275, 5.17, 14.369], [5.241, 0.614, 12.624], [10.414, 4.511, 12.006], [4.126, 1.474, 14.03], [9.546, 8.077, 16.577], [4.564, 1.0, 19.092], [7.363, 8.443, 19.579], [0.888, 6.038, 16.855], [2.916, 0.627, 15.076], [6.614, 5.184, 15.244], [3.055, 0.103, 17.279], [0.558, 5.57, 15.138]]}, "structure_after_r2SCAN": {"cell_angstrom": [10.5, 10.5, 30.0], "elements": "O O O O O Si Si O O O O O O O Si O O Si O O O Si Si Si Si O O Si O O O Si O Si O O O O O O O Si O O O Si O Si O O Si Si O O Si O Si O O Si Si O O O Si O Si O O Si O Si O O O O Hf Hf O Hf Hf O O O O O O O O Hf O O Hf Hf O Hf O Hf Hf O O O Hf O Hf Hf O Hf O Hf O O O O Hf O Hf Hf O Hf O Hf O Hf O O O O O O O O O O O O O O O Hf Hf Hf O O Ce O O O Ce O O O Nb O O O O Nb O O O Nb Ce O O O O O Ce Nb", "tags": "00010000110000011110000101110100111110010010011010111110110100111001111021121221221111122221212221111121122211212212122211121112221211222121211211111111111111111111111111", "positions_angstrom": [[8.595, 2.858, 5.368], [7.49, 2.323, 7.678], [4.572, 2.184, 7.962], [1.573, 8.194, 18.694], [8.938, 7.068, 8.619], [7.246, 3.088, 6.269], [4.482, 1.883, 6.373], [7.182, 4.684, 6.551], [5.112, 2.261, 10.461], [2.586, 2.292, 9.897], [0.291, 10.341, 8.032], [3.583, 8.041, 5.916], [9.866, 8.601, 6.326], [5.073, 6.066, 6.48], [10.054, 2.414, 5.97], [0.399, 7.157, 11.899], [0.538, 7.67, 14.473], [4.013, 2.878, 9.372], [0.578, 2.184, 11.479], [5.875, 2.416, 5.689], [7.478, 7.368, 6.518], [3.532, 6.531, 6.52], [8.811, 2.454, 8.6], [3.625, 7.659, 12.021], [6.568, 6.095, 7.055], [8.762, 3.482, 9.857], [3.028, 7.857, 10.49], [3.144, 4.785, 13.194], [2.935, 6.519, 8.041], [3.752, 4.519, 9.523], [10.207, 0.818, 5.632], [3.209, 9.513, 6.504], [2.522, 8.42, 12.936], [9.256, 10.089, 12.064], [8.923, 1.191, 12.242], [2.474, 4.018, 11.949], [8.974, 1.131, 9.453], [2.65, 5.409, 5.706], [6.499, 6.269, 8.676], [3.835, 10.384, 10.395], [4.184, 0.282, 6.128], [2.167, 3.931, 6.247], [1.042, 5.658, 9.84], [8.343, 9.506, 8.145], [10.048, 2.59, 7.58], [7.815, 6.632, 9.668], [5.764, 1.053, 14.922], [9.527, 10.202, 9.042], [8.843, 5.862, 10.659], [0.786, 3.398, 5.544], [5.707, 6.828, 15.698], [2.154, 2.491, 11.458], [9.652, 9.569, 10.53], [5.232, 8.46, 9.322], [0.901, 8.256, 13.008], [2.064, 4.099, 7.882], [3.727, 9.0, 9.543], [3.082, 1.589, 12.402], [1.741, 9.798, 5.908], [10.432, 5.858, 11.056], [8.673, 8.107, 7.35], [3.147, 9.31, 8.106], [0.127, 9.664, 12.855], [5.118, 8.356, 11.97], [6.083, 8.749, 10.673], [3.262, 2.797, 5.843], [2.335, 5.307, 8.952], [7.326, 7.774, 10.669], [6.408, 10.338, 10.591], [5.09, 0.729, 11.032], [7.969, 9.404, 12.764], [0.245, 10.005, 6.442], [3.26, 2.974, 24.409], [-0.08, 2.687, 16.802], [2.389, 2.781, 17.139], [0.818, 2.974, 24.47], [5.155, 9.969, 18.961], [1.968, 4.723, 24.044], [8.468, 8.223, 22.455], [2.585, 1.165, 20.486], [-0.621, 6.472, 22.945], [8.508, 9.978, 24.405], [7.679, 3.338, 15.753], [8.842, 1.098, 18.329], [9.95, 4.148, 14.629], [9.375, 7.785, 18.448], [8.005, 9.93, 15.572], [8.508, 2.977, 24.408], [6.066, 2.975, 24.462], [1.966, 1.223, 24.043], [5.747, 1.225, 22.644], [5.806, 8.221, 14.857], [7.214, 4.724, 24.036], [0.899, 3.205, 18.535], [0.818, 9.971, 24.468], [-0.619, 2.975, 22.939], [8.47, 1.231, 22.452], [8.351, 1.316, 20.216], [5.47, 2.757, 19.087], [7.294, 3.349, 19.679], [0.095, 10.069, 16.391], [4.717, 4.863, 18.822], [1.967, 8.222, 24.045], [8.91, 6.374, 14.998], [8.62, 4.685, 20.327], [4.629, 6.475, 22.935], [5.743, 4.725, 22.646], [7.214, 8.224, 24.037], [4.176, 6.348, 15.935], [6.584, 9.847, 14.164], [3.22, 1.225, 22.458], [2.078, 4.977, 18.491], [6.067, 6.476, 24.461], [3.26, 9.977, 24.415], [8.442, 8.138, 20.247], [3.218, 8.229, 22.458], [2.774, 8.294, 20.37], [7.217, 1.225, 24.035], [0.496, 1.224, 22.654], [-0.618, 9.972, 22.938], [9.76, 6.541, 20.745], [3.186, 4.83, 20.344], [9.591, 2.869, 20.798], [4.63, 2.975, 22.936], [1.224, 1.188, 18.855], [4.178, 10.034, 17.146], [6.445, 0.966, 19.547], [0.494, 4.726, 22.658], [0.82, 6.472, 24.476], [3.263, 6.475, 24.412], [9.124, 9.989, 20.703], [6.068, 9.976, 24.463], [4.478, 6.456, 20.834], [1.877, 6.423, 20.594], [8.465, 4.731, 22.453], [3.216, 4.729, 22.455], [8.508, 6.474, 24.417], [4.291, 9.944, 20.779], [0.495, 8.219, 22.656], [0.613, 6.514, 18.975], [4.629, 9.976, 22.94], [5.676, 6.746, 19.069], [4.454, 3.097, 20.804], [5.745, 8.226, 22.646], [8.984, 1.458, 16.328], [-0.55, 4.679, 18.843], [4.12, 3.721, 14.007], [5.152, 2.99, 17.126], [3.687, 4.396, 16.712], [3.803, 6.132, 12.541], [6.451, 6.888, 17.141], [1.732, 9.936, 20.787], [9.321, 2.988, 11.635], [4.228, 8.121, 18.901], [1.899, 3.153, 20.372], [7.993, 3.718, 12.807], [7.304, 6.261, 20.12], [7.976, 4.605, 14.549], [2.062, 5.227, 14.331], [5.299, 0.572, 12.648], [10.415, 4.559, 12.007], [4.25, 1.721, 14.006], [9.462, 8.392, 16.368], [3.903, 1.233, 18.952], [6.725, 8.666, 19.353], [0.484, 6.206, 16.769], [2.962, 1.037, 15.001], [6.396, 5.64, 14.769], [2.352, 0.419, 17.143], [0.317, 5.742, 15.031]]}, "run_times": ["melt and quench of 2 cells with the learned potential PET-MAD, 64 runs (170 atoms): 2,594 to 6,460 s each on 4 vCPUs (AMD EPYC, Intel Xeon).", "r²SCAN relaxation, 128 runs (170 atoms): 470 to 13,228 s each on 16 vCPUs (AMD EPYC, Intel Xeon).", "HSE06 single point, 4 runs (170 atoms): 803 to 1,091 s each on 16 vCPUs (AMD EPYC)."]}